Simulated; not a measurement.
{"formula": "YNiC2", "space_group": "Amm2", "property": "sound speeds, the Debye temperature, and rough estimates of the thermal conductivity", "method": {"name": "Christoffel's equation for sound, starting from the crystal as relaxed in r²SCAN+D3", "program": "dft", "run_in": "r²SCAN+D3", "by_quantity": ["Debye temperature, longitudinal speed of sound, transverse speed of sound: r²SCAN+D3, from the elastic constants"], "in_general": "The elastic constants, from strained cells in the ground state's own method, give the speeds and the Debye temperature. Cahill's model gives the conductivity of a glass, and Slack's formula a rough one for the crystal, with no scattering calculated and the anharmonicity guessed from Poisson's ratio. In our test on 51 measured crystals, with r²SCAN's elastic constants, Slack's was typically off by a factor of 2.6, either way. The ground state's own program gives the stresses. Our own scripts fit the elastic constants to them, and apply the published formulas."}, "values": {"longitudinal_sound_speed_of_a_polycrystal_in_km/s": 7.27, "shear_sound_speed_of_a_polycrystal_in_km/s": 4.26, "Debye_mean_of_the_sound_speeds_in_km/s": 4.68, "highest_sound_speed_in_any_direction_in_km/s": 8.42, "lowest_sound_speed_in_any_direction_in_km/s": 3.87, "acoustic_impedance_of_a_polycrystal_in_MRayl": 43.3, "Debye_temperature_from_the_elastic_constants_in_K": 609, "least_lattice_thermal_conductivity_at_300_K_by_Cahill's_model_in_W/(m_K)": 1.33, "lattice_thermal_conductivity_at_300_K_by_Slack's_formula_in_W/(m_K)": null}, "structure": {"cell": {"a": 3.587, "b": 4.473, "c": 5.962}, "sites": [["Y", "2a", 0, 0, 0], ["Ni", "2b", 0.5, 0, 0.3904], ["C", "4e", 0.5, 0.1527, 0.7]], "relaxed_in": "r²SCAN+D3", "starting_structure": "a calculated one from the Materials Project"}, "notes_on_the_results": {"notes": ["Sound, from the elastic constants by the DFT code's r²SCAN+D3: in a polycrystal 7.27 km/s lengthwise and 4.26 in shear, from a bulk modulus of 171 GPa, a shear modulus of 108 GPa and a density of 5.96 g/cm³. Its acoustic impedance is 43.3 MRayl.", "The three waves' speeds in km/s are 6.18, 4.05 and 3.87 along a; 8.30, 4.92 and 3.87 along b; 7.65, 4.92 and 4.05 along c. Over all directions they range from 3.87 to 8.42.", "Debye temperature: 609 K, from a mean speed of 4.68 km/s, which is over the single crystal's directions and weights the slowest waves most.", "Cahill's model gives 1.33 W/(m K) at 300 K for the conductivity that its lattice would have as a glass, which is roughly the least that it could have.", "In r²SCAN+D3 it is a metal, whose electrons carry and scatter heat, so Slack's estimate is left out."]}, "run_times": {"this_calculation": ["r²SCAN+D3 relaxation in a fixed cell for the elastic constants, 6 runs (4 atoms, 8,400 k-points): from 2.3 min to 4.7 min (both of those: 6 steps) on 16 vCPUs, summing to 19 min."]}}